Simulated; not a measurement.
{"formula": "Ba4SrNb3O12", "space_group": "Im-3m", "property": "electric field gradients and quadrupole couplings", "method": {"name": "r²SCAN", "program": "dft", "known_error": "In our tests on 74 crystals, none a known magnet or with a U, 83 quadrupole couplings lay typically 10% from the measured ones, but small ones can be far off, and in four salts with nearly degenerate d orbitals Fe's Mössbauer splittings were mostly 1.6 to 3 times too large."}, "notes": ["The gradients are for atoms at rest. Vzz is the tensor's principal value of largest size. A coupling is the size of eQVzz/h, for the isotope's tabulated quadrupole moment Q (Stone, IAEA, INDC(NDS)-0833, 2021). A site's number counts its element's sites in the structure's order.", "The gradients are those of the magnetic state, whose order, uneven filling of the orbitals or slight distortion can give a site a gradient or an asymmetry that the structure's symmetry forbids. Where it makes a site's atoms differ, the largest is given. An NQR line leaves out the hyperfine field of that order, which would split it.", "The remaining notes are on the crystal's structure and ground state.", "Without a U, r²SCAN can turn an insulating oxide or halide with moments into a metal.", "r²SCAN can give a metal moments that are too large, or that the real one lacks, and can choose the wrong order."], "caution": "Some of these results are doubtful; see the notes after them.", "values": {"sites": {"Ba": {"Vzz_1e21_V_per_m2": 4.27, "asymmetry": 0.0, "isotope": "137Ba", "quadrupole_coupling_size_MHz": 24.3, "highest_NQR_line_MHz": 12.2}, "Sr": {"Vzz_1e21_V_per_m2": 0.0}, "Nb": {"Vzz_1e21_V_per_m2": -26.3, "asymmetry": 0.0, "Vzz_axis": "along ⟨100⟩ (towards a neighbouring O)", "isotope": "93Nb", "quadrupole_coupling_size_MHz": 204, "highest_NQR_line_MHz": 33.9}, "O1": {"Vzz_1e21_V_per_m2": 2.86, "asymmetry": 0.0, "isotope": "17O", "quadrupole_coupling_size_MHz": 1.77, "highest_NQR_line_MHz": 0.532}, "O2": {"Vzz_1e21_V_per_m2": -4.99, "asymmetry": 0.0, "isotope": "17O", "quadrupole_coupling_size_MHz": 3.09, "highest_NQR_line_MHz": 0.927}}}, "structure": {"cell": {"a": 8.433}, "sites": [["Ba", "8c", 0.25, 0.25, 0.25], ["Sr", "2a", 0, 0, 0], ["Nb", "6b", 0, 0.5, 0.5], ["O", "12d", 0.25, 0, 0.5], ["O", "12e", 0.2742, 0, 0]], "relaxed_in": "r²SCAN", "starting_structure": "a calculated one from the Alexandria database"}, "ground_state": {"method": "r²SCAN", "program": "dft", "energy_above_hull_meV_per_atom": 66, "magnetic_order": "ferromagnetic"}, "notes_on_the_results": {"notes": ["Among the atoms of Nb, Vzz lies along 3 different directions.", "By Löwdin's projections, Nb's d orbitals hold 3.15 electrons, and dxy + dx²−y² − (dxz + dyz)/2 − dz² is −0.08, with z along the axis of Vzz. These counts move charge from anions to cations, so they compare only between sites with like neighbours, and to about 0.03 electron. A positive imbalance makes Vzz more positive, but uneven p orbitals, which aren't counted, often outweigh it.", "At Ba, O1 and O2, a coarser mesh of k-points may change the gradient by up to a quarter, or by 0.04 × 10²¹ V/m² where it is small.", "The remaining notes are on the crystal's structure and ground state.", "The ground state's Fermi level lies about 0.4 eV above a gap of about 2.9 eV, with 1 electron between them for every 20 atoms. A functional without exact exchange, or a high symmetry, can spread out a carrier that the real crystal traps."]}, "run_times": {"this_property": ["r²SCAN single point with electric field gradients, 2 runs (20 atoms, spin-polarised): 14 s (7×7×7 k-mesh) and 21 s (9×9×9 k-mesh) on 16 vCPUs (AMD EPYC).", "r²SCAN single point (20 atoms, 7×7×7 k-mesh, spin-polarised): 26 s on 16 vCPUs (Intel Xeon).", "Together these used 16 vCPU-minutes."]}}